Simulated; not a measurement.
{"material": "amorphous B₀.₆Ga₀.₄O₁.₅ on InAs", "family": "amorphous insulators on silicon, germanium and other cubic channels", "design": {"channel": "InAs", "host": "B", "guest": "Ga", "share": 0.4, "nitrogen": 0}, "what": "one cell of amorphous B₀.₆Ga₀.₄O₁.₅", "formula": "Ga20B30O75", "method": "Quenched from the melt with the learned potential PET-MAD, which also gave the vibrations, and relaxed with its cell in r²SCAN (our DFT code). The gap with vibrations is from one snapshot, so its difference from the gap at rest is noisy. A gap is at Γ. It passes over one filled level for every 20 anions, and up to as many empty ones that are spread over fewer than ten atoms. The optical permittivity is from r²SCAN in VASP.", "check_against_measurements": {"summary": "This method failed its check, against internal photoemission from one group on 12 channels and photoemission from seven groups on silicon. Between channels, a change in the insulator's conduction edge over the channel's valence edge was 0.68 eV off (root mean square), where 0.5 was allowed and predicting no change gives 0.70. A change of insulator was 0.69 eV off for electrons, against 0.64, and 0.87 for holes, against 0.92. Without silica, both were about twice as far off as predicting no change. Against internal photoemission, the conduction edges of insulators other than silica lay 0.5 eV too low on silicon, on average, and 0.5 eV too high on germanium. Barriers for holes were 0.7 eV too high on average, and Al₂O₃'s and HfO₂'s on silicon 0.9 to 2.3 eV too high. Nine of the alloy channels weren't compared, SiGe among them. The channel's gap, which the barrier for electrons subtracts, is unchecked, as are the density, the permittivity and the bonds.", "properties": {}}, "caveats": ["By our own rule, a cell is partly crystallised if its cations' strongest Bragg peak is over half a perfect crystal's. Glassy ones have 0.15 to 0.4 of it, and some lie between.", "The hybrid's gaps of these glasses can miss those of real films by about 2 eV either way. Silica's is 9.9 eV against a measured 8.9 (Afanas'ev and Stesmans, 2000)."], "quench_ps": 14.4, "partly_crystallised": false, "density_g_cm3": 2.809, "optical_permittivity_zz": 2.365, "gap_ev": {"r2scan": 4.204, "hse06": 5.426, "dielectric_dependent_pbe0": 8.02, "dielectric_dependent_pbe0_with_vibrations": 7.696}, "cations": {"B": {"anions_around": 3.0, "median_bond_angstrom": 1.368}, "Ga": {"anions_around": 4.55, "median_bond_angstrom": 1.89}}, "largest_force_left_ev_angstrom": 0.064, "structure_from_learned_potential": {"lattice_angstrom": [[12.143, 0.0, 0.0], [0.0, 12.143, 0.0], [0.0, 0.0, 12.143]], "sites_fractional": [["B", 0.0564, 0.41, 0.4817], ["O", 0.4305, 0.036, 0.8084], ["O", 0.971, 0.343, 0.4523], ["O", 0.47, 0.238, 0.1624], ["Ga", 0.7149, 0.1753, 0.9035], ["B", 0.2273, 0.7781, 0.3384], ["O", 0.1366, 0.1677, 0.4569], ["Ga", 0.5437, 0.2293, 0.5598], ["Ga", 0.525, 0.3531, 0.2518], ["B", 0.1818, 0.1552, 0.8563], ["Ga", 0.3217, 0.1831, 0.1661], ["O", 0.2294, 0.4073, 0.2348], ["O", 0.2964, 0.0098, 0.6635], ["O", 0.4084, 0.3238, 0.9407], ["O", 0.5758, 0.3602, 0.619], ["B", 0.7793, 0.6512, 0.034], ["B", 0.5604, 0.1619, 0.1605], ["O", 0.8779, 0.5999, 0.7451], ["B", 0.9981, 0.4744, 0.2128], ["Ga", 0.9151, 0.9447, 0.5945], ["O", 0.7621, 0.7539, 0.0372], ["Ga", 0.6392, 0.4931, 0.0768], ["O", 0.9541, 0.6895, 0.3354], ["O", 0.8156, 0.2744, 0.3649], ["O", 0.8514, 0.2217, 0.5538], ["O", 0.9406, 0.8583, 0.4442], ["O", 0.5633, 0.0738, 0.0961], ["Ga", 0.9297, 0.9067, 0.8212], ["O", 0.3769, 0.932, 0.1282], ["O", 0.2368, 0.058, 0.8383], ["Ga", 0.7383, 0.1208, 0.5833], ["O", 0.463, 0.6194, 0.5321], ["O", 0.0624, 0.5687, 0.2227], ["B", 0.223, 0.4483, 0.3371], ["O", 0.4433, 0.4746, 0.2167], ["O", 0.6741, 0.7005, 0.3279], ["O", 0.5896, 0.3965, 0.9781], ["O", 0.0824, 0.1566, 0.6434], ["O", 0.0806, 0.6591, 0.6105], ["B", 0.0757, 0.1223, 0.5363], ["Ga", 0.2513, 0.1003, 0.3919], ["O", 0.6457, 0.1575, 0.4661], ["O", 0.3119, 0.5184, 0.3652], ["Ga", 0.7267, 0.1456, 0.3389], ["B", 0.1525, 0.3422, 0.1815], ["B", 0.886, 0.1172, 0.047], ["Ga", 0.9476, 0.9967, 0.3675], ["B", 0.0362, 0.1135, 0.7366], ["B", 0.5213, 0.3141, 0.9493], ["Ga", 0.5344, 0.0029, 0.6947], ["O", 0.235, 0.5436, 0.5845], ["O", 0.5923, 0.7141, 0.8695], ["O", 0.0713, 0.1577, 0.835], ["O", 0.5464, 0.8247, 0.1549], ["O", 0.3048, 0.9881, 0.4695], ["O", 0.566, 0.2122, 0.9209], ["B", 0.3214, 0.0339, 0.7692], ["O", 0.6585, 0.0346, 0.8725], ["O", 0.7859, 0.8816, 0.8488], ["B", 0.8799, 0.2789, 0.4636], ["B", 0.8122, 0.345, 0.7696], ["O", 0.6384, 0.1982, 0.2322], ["O", 0.0517, 0.4703, 0.5757], ["O", 0.7726, 0.2458, 0.7825], ["O", 0.2796, 0.8594, 0.2804], ["B", 0.0142, 0.9712, 0.9945], ["B", 0.3975, 0.5465, 0.286], ["O", 0.6505, 0.606, 0.5815], ["B", 0.1258, 0.559, 0.592], ["B", 0.5423, 0.6506, 0.5999], ["O", 0.034, 0.8883, 0.9238], ["O", 0.88, 0.4143, 0.8307], ["O", 0.8072, 0.0249, 0.342], ["O", 0.9601, 0.031, 0.7315], ["Ga", 0.7255, 0.6333, 0.4449], ["O", 0.4272, 0.6529, 0.2964], ["Ga", 0.6035, 0.7641, 0.0111], ["O", 0.6055, 0.1328, 0.6693], ["B", 0.0266, 0.0507, 0.1687], ["B", 0.8584, 0.4945, 0.7519], ["O", 0.282, 0.0513, 0.2418], ["Ga", 0.4948, 0.0641, 0.957], ["Ga", 0.94, 0.6864, 0.6418], ["O", 0.5324, 0.7257, 0.683], ["O", 0.0558, 0.0251, 0.2733], ["B", 0.3104, 0.9434, 0.2187], ["O", 0.4023, 0.2052, 0.5161], ["B", 0.4732, 0.8887, 0.0963], ["B", 0.3562, 0.9841, 0.5671], ["O", 0.5796, 0.6308, 0.0962], ["B", 0.0517, 0.6641, 0.2816], ["O", 0.1881, 0.246, 0.1382], ["B", 0.5792, 0.768, 0.7751], ["O", 0.8578, 0.6932, 0.5031], ["O", 0.8015, 0.1843, 0.023], ["O", 0.9196, 0.0348, 0.9746], ["O", 0.2605, 0.7469, 0.4384], ["B", 0.9216, 0.7507, 0.4232], ["O", 0.4925, 0.3225, 0.3934], ["O", 0.3291, 0.2233, 0.3368], ["B", 0.6936, 0.9351, 0.834], ["O", 0.0453, 0.378, 0.1752], ["O", 0.8904, 0.4818, 0.2371], ["O", 0.4631, 0.952, 0.577], ["O", 0.781, 0.5471, 0.0301], ["Ga", 0.5573, 0.6936, 0.238], ["O", 0.6081, 0.8831, 0.7685], ["O", 0.7731, 0.9809, 0.6059], ["O", 0.0001, 0.0399, 0.5082], ["B", 0.4062, 0.2528, 0.4144], ["O", 0.9427, 0.8282, 0.6881], ["O", 0.1403, 0.4258, 0.4075], ["B", 0.3355, 0.2379, 0.9458], ["O", 0.138, 0.7332, 0.2849], ["O", 0.5049, 0.8983, 0.987], ["O", 0.3595, 0.1438, 0.0081], ["O", 0.7426, 0.4799, 0.4366], ["Ga", 0.7822, 0.4104, 0.3024], ["O", 0.6589, 0.4215, 0.2126], ["Ga", 0.6767, 0.4495, 0.5729], ["Ga", 0.3192, 0.6245, 0.4943], ["O", 0.077, 0.9931, 0.0848], ["O", 0.9404, 0.122, 0.1467], ["O", 0.7916, 0.4254, 0.6796], ["O", 0.2371, 0.2462, 0.8923]]}, "structure_after_r2scan": {"lattice_angstrom": [[11.626, 0.295, 0.347], [0.295, 12.615, -0.079], [0.347, -0.079, 11.783]], "sites_fractional": [["B", 0.0613, 0.4335, 0.4807], ["O", 0.4467, 0.051, 0.8051], ["O", 0.9844, 0.3621, 0.4506], ["O", 0.467, 0.2488, 0.1588], ["Ga", 0.7221, 0.1688, 0.8939], ["B", 0.222, 0.7893, 0.3143], ["O", 0.1325, 0.1294, 0.4749], ["Ga", 0.5226, 0.2566, 0.5871], ["Ga", 0.5207, 0.3547, 0.2552], ["B", 0.1731, 0.1285, 0.8651], ["Ga", 0.3193, 0.1867, 0.1759], ["O", 0.244, 0.4141, 0.2264], ["O", 0.3277, 0.0074, 0.6529], ["O", 0.3881, 0.3128, 0.929], ["O", 0.5314, 0.3926, 0.6332], ["B", 0.8165, 0.5673, 0.9882], ["B", 0.5608, 0.1707, 0.1662], ["O", 0.8495, 0.5809, 0.7389], ["B", 0.9982, 0.4967, 0.2172], ["Ga", 0.8799, 0.9391, 0.6194], ["O", 0.8302, 0.6656, 0.9746], ["Ga", 0.6287, 0.4784, 0.0778], ["O", 0.9573, 0.715, 0.3304], ["O", 0.8397, 0.2823, 0.3556], ["O", 0.8831, 0.2244, 0.5444], ["O", 0.8992, 0.8593, 0.4607], ["O", 0.5735, 0.088, 0.0961], ["Ga", 0.8862, 0.8834, 0.8556], ["O", 0.4148, 0.9302, 0.1254], ["O", 0.2424, 0.0424, 0.8329], ["Ga", 0.7458, 0.1677, 0.6054], ["O", 0.4562, 0.6494, 0.52], ["O", 0.0668, 0.5832, 0.2163], ["B", 0.2366, 0.466, 0.3271], ["O", 0.468, 0.4871, 0.2001], ["O", 0.6791, 0.7088, 0.3284], ["O", 0.5541, 0.4066, 0.9752], ["O", 0.0731, 0.114, 0.6708], ["O", 0.0584, 0.6769, 0.6312], ["B", 0.0666, 0.0886, 0.5584], ["Ga", 0.2657, 0.0866, 0.4012], ["O", 0.6583, 0.2266, 0.4884], ["O", 0.3179, 0.5427, 0.3446], ["Ga", 0.7297, 0.1702, 0.3558], ["B", 0.1564, 0.3547, 0.1852], ["B", 0.8871, 0.0951, 0.0474], ["Ga", 0.933, 0.9902, 0.3856], ["B", 0.02, 0.0741, 0.7666], ["B", 0.5053, 0.3174, 0.9458], ["Ga", 0.5878, 0.0203, 0.696], ["O", 0.2274, 0.5709, 0.5803], ["O", 0.5949, 0.7091, 0.8602], ["O", 0.0557, 0.1142, 0.867], ["O", 0.5901, 0.8161, 0.1135], ["O", 0.3639, 0.9902, 0.4534], ["O", 0.5706, 0.2221, 0.9236], ["B", 0.3414, 0.0333, 0.763], ["O", 0.6657, 0.0363, 0.8593], ["O", 0.74, 0.8639, 0.9293], ["B", 0.9036, 0.2875, 0.4553], ["B", 0.8261, 0.3324, 0.7453], ["O", 0.6246, 0.2013, 0.2531], ["O", 0.0402, 0.4982, 0.5737], ["O", 0.7925, 0.2341, 0.7637], ["O", 0.2858, 0.8668, 0.2676], ["B", 0.0033, 0.9294, 0.0062], ["B", 0.4105, 0.5652, 0.2629], ["O", 0.6387, 0.6115, 0.5877], ["B", 0.1126, 0.5838, 0.5964], ["B", 0.5292, 0.67, 0.5995], ["O", 0.0118, 0.8461, 0.934], ["O", 0.9041, 0.3955, 0.7923], ["O", 0.7939, 0.0421, 0.3602], ["O", 0.9363, 0.0008, 0.7616], ["Ga", 0.718, 0.6284, 0.4415], ["O", 0.4353, 0.6679, 0.2646], ["Ga", 0.6766, 0.7325, 0.9849], ["O", 0.5976, 0.1703, 0.688], ["B", 0.0243, 0.0232, 0.173], ["B", 0.8533, 0.4779, 0.7311], ["O", 0.2922, 0.0501, 0.2372], ["Ga", 0.497, 0.0848, 0.9563], ["Ga", 0.9053, 0.6861, 0.6529], ["O", 0.5162, 0.7464, 0.6816], ["O", 0.0481, 0.002, 0.2811], ["B", 0.3299, 0.9461, 0.2102], ["O", 0.3907, 0.2177, 0.5272], ["B", 0.5149, 0.8922, 0.0748], ["B", 0.4066, 0.9923, 0.5584], ["O", 0.6277, 0.6233, 0.0888], ["B", 0.0551, 0.6823, 0.2656], ["O", 0.184, 0.2556, 0.1475], ["B", 0.5747, 0.7751, 0.7743], ["O", 0.8497, 0.685, 0.5022], ["O", 0.8157, 0.1719, 0.0094], ["O", 0.9022, 0.9955, 0.9937], ["O", 0.233, 0.757, 0.4219], ["B", 0.9056, 0.7561, 0.4274], ["O", 0.4551, 0.3448, 0.3954], ["O", 0.3199, 0.2156, 0.345], ["B", 0.6462, 0.9258, 0.8868], ["O", 0.046, 0.3984, 0.1847], ["O", 0.8848, 0.5097, 0.2487], ["O", 0.5204, 0.9778, 0.5702], ["O", 0.7864, 0.4737, 0.0023], ["Ga", 0.5796, 0.7031, 0.2195], ["O", 0.6092, 0.8805, 0.7778], ["O", 0.7485, 0.0223, 0.6246], ["O", 0.9868, 0.0151, 0.5305], ["B", 0.3884, 0.2617, 0.4227], ["O", 0.866, 0.8196, 0.7108], ["O", 0.1562, 0.4474, 0.4098], ["B", 0.3182, 0.2298, 0.9435], ["O", 0.1432, 0.7469, 0.2465], ["O", 0.5396, 0.9301, 0.9667], ["O", 0.3515, 0.145, 0.0131], ["O", 0.7233, 0.4801, 0.4339], ["Ga", 0.7883, 0.4127, 0.2994], ["O", 0.6677, 0.4014, 0.2068], ["Ga", 0.6479, 0.459, 0.5766], ["Ga", 0.3095, 0.6472, 0.4813], ["O", 0.074, 0.9546, 0.0889], ["O", 0.9469, 0.1045, 0.1443], ["O", 0.777, 0.4125, 0.669], ["O", 0.217, 0.2241, 0.8916]]}, "run_times": ["r²SCAN and HSE06 on the channel's crystal in our DFT code (8 atoms): 52 s on 16 vCPUs (AMD EPYC).", "melt, quench and vibrations of the glass with PET-MAD, 6 runs (125 atoms): 2,158 to 3,386 s each on 4 vCPUs (AMD EPYC).", "r²SCAN relaxation of the glass in our DFT code, 6 runs (125 atoms): 205 to 811 s each on 16 vCPUs (AMD EPYC, Intel Xeon).", "levels of the glass in our DFT code, once with HSE06 and twice with dielectric-dependent PBE0, 6 runs (125 atoms): 286 to 542 s each on 16 vCPUs (AMD EPYC).", "melt and quench of the insulator on the channel with PET-MAD, 10 runs (295 atoms): 752 to 2,390 s each on 16 vCPUs (AMD EPYC, Intel Xeon).", "r²SCAN relaxation of the stack in our DFT code, 10 runs (295 atoms): 322 to 538 s each on 16 vCPUs (AMD EPYC, Intel Xeon)."]}